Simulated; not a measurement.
{"formula": "Zn2(PO4)(OH)", "space_group": "P-1", "property": "relaxed structure and formation energy", "method": {"name": "r²SCAN", "program": "dft", "known_error": "On oxides and halides in our tests, it missed measured formation enthalpies by 0.07 eV per atom and volumes by 1% on average. Its competing phases and elements may have used any of our builds. Put on one zero, their energies agreed within 0.13 meV per atom in nine of ten, but about one magnetic run in fifty ended in another state."}, "notes": ["The hull is built from a list of measured and predicted phases of these elements, in the same method. Most of those were relaxed by a learned potential and then loosely by DFT, which in a few left the potential's cell as it was.", "A label such as Zn1 counts that element's sites, in the structure's order.", "The formation energy is relative to hcp Zn, H₂ molecules, black P (measured enthalpies usually start from red P or else from white P, which lies higher) and O₂ molecules.", "The gap in r²SCAN is typically 20 to 30% too narrow, by our tests."], "values": {"formation_energy_eV_per_atom": -1.922, "energy_above_hull_meV_per_atom": 0, "cohesive_energy_eV_per_atom": 4.46, "band_gap_eV": 4.01, "gap_is_direct": false, "least_direct_gap_eV": 4.1, "density_g_per_cm3": 4.15, "volume_Å3_per_atom": 10.8, "magnetic_order": "none", "dimensions_of_bonding": 3, "is_polar": false, "nearest_neighbours_Å": {"H–O": 0.97, "P–O": 1.53, "Zn–O": 1.96}, "neighbours": {"Zn1 and Zn2": "5 O at 1.96 to 2.17 Å", "H": "1 O at 0.97 Å, facing 1 O at 2.04 Å (O–H···O 135°)", "P": "4 O (1 at 1.53 and 3 at 1.55 Å)", "O1, O2 and O5": "1 P at 1.55 Å and 2 Zn at 1.96 to 2.17 Å", "O3": "1 P at 1.53 Å and 1 Zn at 1.97 Å (P–O–Zn 119°)", "O4": "1 H at 0.97 Å and 3 Zn (2 at 1.99 and 1 at 2.16 Å)"}, "shortest_distances_of_other_pairs_Å": {"Zn–Zn": 3.05}, "lowest_mixture_of_other_formulas": [{"formula": "Zn3(PO4)2·H2O", "space_group": "P2_1/c", "share_of_atoms": 0.889, "formation_energy_eV_per_atom": -1.938, "structure_is_from": "the Materials Project"}, {"formula": "ZnO", "space_group": "P6_3mc", "share_of_atoms": 0.111, "formation_energy_eV_per_atom": -1.636, "structure_is_from": "the Materials Project"}], "energy_above_that_mixture_meV_per_atom": -17}, "measured": ["Measured at an unlisted temperature: a = 5.552 Å, b = 5.700 Å, c = 6.471 Å, α = 77.33°, β = 77.19° and γ = 86.88° (Doklady Akademii Nauk SSSR 282, 314, 1985; COD 9009553). The relaxed volume is 0.2% smaller. In the measured cell, the relaxed fractional coordinates put every atom but H within 0.02 Å of its measured place, and every H within 0.25 Å. A measured place of H is often rough, above all where it was found with X-rays, which hardly see H and put it too near the atom that it is bonded to.", "The measured highest Raman-active phonon that isn't an LO mode is 3446 cm⁻¹, an O–H stretch, by Raman spectroscopy, on a mineral sample (Frost, Spectrochimica Acta Part A: Molecular and Biomolecular Spectroscopy, 2004).", "Measured: density 4.15 g/cm³ (tarbuttite).", "Measured: density 4.11 g/cm³ (tarbuttite, calculated from X-ray cell).", "Measured: density 4.12 g/cm³ (tarbuttite, single crystal, yellowish natural crystals).", "Measured: volume 10.82 Å³/atom (diffraction)."], "structure": {"cell": {"a": 5.539, "b": 5.688, "c": 6.482, "alpha": 77.25, "beta": 77.39, "gamma": 87.05}, "sites": [["Zn", "2i", 0.0276, 0.2371, 0.3101], ["Zn", "2i", 0.3863, 0.7486, 0.0075], ["H", "2i", 0.433, 0.4037, 0.3235], ["P", "2i", 0.1634, 0.2512, 0.7753], ["O", "2i", 0.031, 0.7479, 0.0128], ["O", "2i", 0.0577, 0.1134, 0.6341], ["O", "2i", 0.2246, 0.5098, 0.6499], ["O", "2i", 0.36, 0.3876, 0.2039], ["O", "2i", 0.3997, 0.1208, 0.834]], "relaxed_in": "r²SCAN", "before_relaxation": {"source": "a measured one from the Crystallography Open Database", "space_group": "P-1", "cell": {"a": 5.552, "b": 5.7, "c": 6.471, "alpha": 77.33, "beta": 77.19, "gamma": 86.88}, "sites": [["Zn", "2i", 0.0276, 0.2384, 0.3103], ["Zn", "2i", 0.3862, 0.7482, 0.0084], ["H", "2i", 0.428, 0.446, 0.307], ["P", "2i", 0.1629, 0.2503, 0.7757], ["O", "2i", 0.0304, 0.7486, 0.0137], ["O", "2i", 0.0579, 0.1155, 0.6336], ["O", "2i", 0.2241, 0.5065, 0.6498], ["O", "2i", 0.3595, 0.3872, 0.2046], ["O", "2i", 0.3971, 0.1218, 0.8342]]}}, "notes_on_the_results": {"notes": ["DFT reaches this structure both by itself and after a learned potential has taken the relaxation's first steps. No distortion of lower symmetry was looked for, except any that an order of spins or orbitals brings, so the crystal may be unstable against one.", "Through its 5 O, Zn1 shares an edge with 1 Zn, and corners with 3 Zn (Zn–O–Zn 110 to 120°) and 4 P. Through its 5 O, Zn2 shares edges with 2 Zn, and corners with 3 Zn (Zn–O–Zn 110 to 120°) and 3 P. Through its 4 O, P shares corners with 7 Zn.", "Another structure of this formula, one from the Materials Project in space group Pnnm, lies 7 meV per atom above the crystal.", "The relaxed crystal is itself among the listed phases, one from the Materials Project, and the Materials Project or the COD lists a sample in its space group.", "No moments survive from a start with parallel spins.", "The band gap is indirect, from a point near k = (0.38, 0, −0.36) to Γ. The least direct gap lies at Γ. Here k is in the reciprocal axes of the conventional cell."]}, "run_times": {"relaxation_and_ground_state": ["r²SCAN single point, 3 runs (18 atoms): from 7 s (48 k-points, spin-polarised) to 13 s (216 k-points) on 16 vCPUs (AMD EPYC), summing to 30 s.", "r²SCAN relaxation, 2 runs (18 atoms, 6 steps): 9 s (36 k-points) and 10 s (48 k-points) on 16 vCPUs (AMD EPYC).", "r²SCAN single point with band energies (18 atoms, 48 k-points, bands at 195 k-points): 12 s on 16 vCPUs (AMD EPYC).", "r²SCAN single point with band energies (18 atoms, 48 k-points, bands at 22 k-points): 13 s on 4 vCPUs (AMD EPYC).", "Together these used 17 vCPU-minutes."]}}